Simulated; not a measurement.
{"formula": "Zr3Ni4Bi2Sb2", "space_group": "I-42m", "property": "lattice thermal conductivity", "of": {"temperature_K": 300}, "method": {"name": "the phonons' Boltzmann equation with three-phonon, four-phonon and isotope scattering, and wave-like tunnelling between branches, on forces from r²SCAN", "program": "The DFT code, phono3py 4.13 and FourPhonon 1.3, with our own scripts for the force constants", "known_error": "In our test of r²SCAN near 300 K on 44 crystals that are bonded in three dimensions, it lay typically 13% above single crystals' measured values and 50% above polycrystals', and one in ten was off by a factor of 2."}, "notes": ["The crystal is taken as perfectly ordered, and any mixing of its elements on one kind of site, as in a solid solution, would usually lower the conductivity, and greatly if their masses differ widely.", "The conductivity is a mean over directions, for the perfect lattice as it is at 0 K, whether or not that survives to this temperature.", "The force constants were fitted to the forces in 126 randomly displaced supercells, with Born charges found by perturbation theory with r²SCAN.", "The strongest bonds set the cubic forces' share, which says little of a loosely held atom.", "The carriers' medians are weighted by the heat that each mode carries, and that of the free path needn't be the product of the other two. These medians follow whichever modes still carry the heat, so more scattering can raise them.", "Branches are counted from the lowest at each wavevector.", "The phonons' mesh has 810 wavevectors, and a listed mode's share of the heat is that of all its equivalent wavevectors together. The modes nearest Γ also stand for the longer waves that the mesh misses, so their shares, and those of the lowest frequencies, depend on the mesh.", "Tunnelling between branches is in the conductivity, and is left out of the shares of the heat and of the medians.", "Wavevectors q are in the reciprocal axes of the conventional cell.", "The vibrations are calculated without spin–orbit coupling, which can shift them with such heavy atoms.", "The remaining notes are on the crystal's structure and ground state.", "Without spin–orbit coupling, the gap in r²SCAN of a compound of Pb, Bi or Po can be far wider than the real one, as it is in PbTe and Bi₂Te₃."], "structure": {"cell": {"a": 6.12, "c": 12.205}, "sites": [["Zr", "2a", 0, 0, 0], ["Zr", "4d", 0, 0.5, 0.25], ["Ni", "8i", 0.2379, 0.2379, 0.1334], ["Bi", "4c", 0, 0.5, 0], ["Sb", "4e", 0, 0, 0.2619]], "relaxed_in": "r²SCAN", "starting_structure": "a calculated one from the Open Quantum Materials Database"}, "values": {"conductivity_W_per_m_K": 6.2, "conductivity_by_axis_W_per_m_K": {"a": 6.4, "b": 6.4, "c": 5.9}, "isotopically_pure_conductivity_W_per_m_K": 6.3, "conductivity_in_100_nm_grains_W_per_m_K": 3.4, "conductivity_by_axis_within_one_100_nm_grain_W_per_m_K": {"a": 3.7, "b": 3.7, "c": 3.0}, "frequency_below_which_heat_is_carried_in_100_nm_grains_cm-1": {"50%": 65, "90%": 145}, "percent_of_heat_by_the_lowest_three_branches_in_100_nm_grains": 57, "lattice_thermal_diffusivity_mm2_per_s": 3.3, "isochoric_heat_capacity_MJ_per_m3_K": 1.88, "heat_carriers": {"median_free_path_nm": 84, "median_speed_km_per_s": 2.4, "median_lifetime_ps": 33, "percent_of_heat_capacity_that_carries_half_the_heat": 0.71}, "frequency_below_which_heat_is_carried_cm-1": {"50%": 44, "90%": 122}, "percent_of_heat_by_frequency_cm-1": {"0 to 20": 8, "20 to 40": 40, "40 to 60": 19, "60 to 80": 7, "80 to 100": 11, "100 to 120": 4, "120 to 140": 4, "140 to 160": 2, "over 160": 4}, "percent_of_heat_by_branch": {"1": 23, "2": 25, "3": 26, "4": 3, "5": 5, "6": 2, "7 to 33": 15}, "modes_that_carry_the_most_heat": [{"branch": 3, "at": "q = (1/9, 0, 1/5)", "equivalent_wavevectors": 8, "frequency_cm-1": 38, "speed_km_per_s": 4.4, "lifetime_ps": 56, "percent_of_heat": 4.8}, {"branch": 3, "at": "q = (1/9, 0, 0)", "equivalent_wavevectors": 4, "frequency_cm-1": 29, "speed_km_per_s": 4.7, "lifetime_ps": 71, "percent_of_heat": 4.3}, {"branch": 2, "at": "q = (1/9, 0, 0)", "equivalent_wavevectors": 4, "frequency_cm-1": 16, "speed_km_per_s": 2.6, "lifetime_ps": 170, "percent_of_heat": 3.4}, {"branch": 1, "at": "q = (1/9, 0, 1/5)", "equivalent_wavevectors": 8, "frequency_cm-1": 21, "speed_km_per_s": 2.5, "lifetime_ps": 100, "percent_of_heat": 3.1}, {"branch": 2, "at": "q = (1/9, 0, 1/5)", "equivalent_wavevectors": 8, "frequency_cm-1": 23, "speed_km_per_s": 2.8, "lifetime_ps": 86, "percent_of_heat": 3.0}, {"branch": 3, "at": "q = (0, 0, 1/5)", "equivalent_wavevectors": 2, "frequency_cm-1": 26, "speed_km_per_s": 4.7, "lifetime_ps": 110, "percent_of_heat": 3.0}, {"branch": 3, "at": "q = (1/9, 1/9, 1/5)", "equivalent_wavevectors": 8, "frequency_cm-1": 46, "speed_km_per_s": 4.1, "lifetime_ps": 36, "percent_of_heat": 2.5}, {"branch": 3, "at": "q = (1/9, 1/9, 0)", "equivalent_wavevectors": 4, "frequency_cm-1": 40, "speed_km_per_s": 4.3, "lifetime_ps": 48, "percent_of_heat": 2.1}], "heat_capacity_weighted_anharmonic_linewidth_percent_of_frequency": 0.72, "cubic_forces_at_classical_thermal_displacements_percent_of_harmonic": 13, "four_phonon_percent_of_heat_carrying_phonons_scattering": 2, "tunnelling_percent_of_conductivity": 2}, "ground_state": {"method": "r²SCAN", "program": "dft", "energy_above_hull_meV_per_atom": 0, "magnetic_order": "none"}, "notes_on_the_results": {"notes": ["The conductivity would be 3% higher without four-phonon scattering, and unchanged in the relaxation-time approximation.", "Our own correction for the longest sound waves, which phono3py's mesh samples poorly, gives 14% of the conductivity.", "The grains' walls are taken to scatter every phonon. The conductivity in grains includes 0.14 W/(m K) of tunnelling, which was calculated again with the walls' scattering added to the modes' widths. The values by axis within one grain include tunnelling.", "By the fitted force constants, the lowest optical mode at Γ is 74 cm⁻¹, moving the atoms mostly perpendicular to c, with 86% of its kinetic energy on Bi; and the lowest mode of the waves that double the cell, at q = (1/2, 1/2, 0), is 53 cm⁻¹, moving the atoms mostly perpendicular to c, with 91% of its kinetic energy on Bi. A mode can be low because its atoms are heavy, so these shares needn't show which atom is held most loosely.", "A separate calculation of its harmonic spectrum, by frozen waves, found no imaginary mode at its own wavevectors."]}, "run_times": {"this_property": ["Drawing of randomly displaced supercells: 1 s on 4 vCPUs (AMD EPYC).", "r²SCAN single point, 102 runs: from 7 s (44 atoms, 2×2×2 k-mesh) to 40 s (55 atoms, 16 k-points) on 16 vCPUs (AMD EPYC), summing to 35 min.", "r²SCAN single point, 28 runs (33 atoms): from 24 s (9 k-points) to 50 s (12 k-points) on 4 vCPUs (AMD EPYC), summing to 17 min.", "r²SCAN DFPT permittivity and Born charges with their ground state (11 atoms, 5×5×5 k-mesh, further k-points of its own for the field's response): 46 s on 16 vCPUs (AMD EPYC).", "phono3py and FourPhonon, phonon Boltzmann transport with three-phonon scattering and randomly sampled four-phonon processes, after a fit of force constants to given forces (11 atoms, 810 three-phonon q-points): 3.0 min on 16 vCPUs (AMD EPYC).", "Together these used 11 vCPU-hours."]}}